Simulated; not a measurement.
{"formula": "Rb2NaTlBr4", "space_group": "P2/m", "property": "refractive index and optical absorption", "method": {"name": "r²SCAN+rVV10 by independent particles, moved to HSE06's gap, without excitons, local fields, phonons or spin–orbit coupling", "program": "dft", "known_error": "In our tests on 54 crystals with direct gaps over 1.2 eV, it missed the refractive index measured below the gap by 3% on average, while Abbe numbers were about a quarter too high, and absorption near the edge was often only half the measured."}, "notes": ["If p, d or f levels of Tl form a band edge, spin–orbit coupling mixes them, which can shrink the spread between polarisations.", "The onsets share the error of HSE06's gap. In our tests on ten halides of Tl or Pb, HSE06 without spin–orbit coupling missed the measured gap by 0.3 eV on average, either way.", "In our tests on five halides of Tl or Pb, HSE06's gap with the coupling was 0.4 to 1.0 eV narrower than the measured one.", "Coordinates of k are in the reciprocal axes of the conventional cell.", "The remaining notes are on the crystal's structure and ground state.", "Without spin–orbit coupling, the gap in r²SCAN+rVV10 of a halide of Tl or Pb is typically about 10% too narrow.", "With spin–orbit coupling a gap in r²SCAN+rVV10 is usually too narrow, so it needn't be nearer the real one than the gap without."], "caution": "Some of these results are doubtful; see the notes after them.", "structure": {"cell": {"a": 8.007, "b": 4.625, "c": 8.117, "beta": 109.11}, "sites": [["Rb", "1a", 0, 0, 0], ["Rb", "1f", 0, 0.5, 0.5], ["Na", "1e", 0.5, 0.5, 0], ["Tl", "1g", 0.5, 0, 0.5], ["Br", "2m", 0.2776, 0, 0.7734], ["Br", "2n", 0.2699, 0.5, 0.2386]], "relaxed_in": "r²SCAN+rVV10", "starting_structure": "a calculated one from the Alexandria database"}, "values": {"refractive_index_at_long_wavelengths": 1.77, "electronic_permittivity": 3.14, "refractive_index_at_589_nm": 1.81, "refractive_index_at_589_nm_by_polarisation": {"nearly perpendicular to the bc plane": 1.8, "along b": 1.81, "at 9° from c": 1.83}, "birefringence_at_long_wavelengths": 0.024, "birefringence_at_589_nm": 0.027, "abbe_number": 25, "onset_of_direct_absorption_at_1_per_μm_eV": 4.56, "onset_above_band_gap_eV": 0.22, "onset_of_direct_absorption_at_10_per_μm_eV": 5.07, "direct_absorption_at_589_nm_per_μm": 0, "efficiency_of_an_ideal_solar_cell_0.5_μm_thick_by_direct_absorption_percent": 0.0}, "ground_state": {"method": "r²SCAN+rVV10", "program": "dft", "energy_above_hull_meV_per_atom": 38, "magnetic_order": "none"}, "notes_on_the_results": {"notes": ["Every transition is moved up by 0.53 eV, which makes the least direct gap 4.49 eV, as in HSE06. The band gap in HSE06 is 4.35 eV, and without phonons nothing is absorbed between the two.", "The transition across r²SCAN+rVV10's least direct gap, at the zone-boundary point k = (0.5, 0, 0), is allowed: its Kane energy 2|p|²/m is 1.06 eV, as a mean over polarisations.", "Some polarisation reaches 1 per μm at 4.50 eV, and at 4.87 eV all of them do, a spread of 0.38 eV. The first polarisation lies nearly perpendicular to the bc plane and the last along b, 90° apart.", "Up to 11 eV, the mean ε₂, smoothed by 0.1 eV, has peaks of 2.3 at 5.5 eV, 5.3 at 6.4 eV and 3.8 at 7.6 eV.", "Spin–orbit coupling, which is left out, narrows the least direct gap by 0.21 eV, and may move the onsets by as much."]}, "run_times": {"this_property": ["HSE06 single point with band energies (8 atoms, 16 k-points, bands at 3 k-points): 9 s on 16 vCPUs (Intel Xeon).", "r²SCAN+rVV10 single point with independent-particle optics (8 atoms, 54 k-points, 83 bands, k·p interpolation between the k-points): 20 s on 4 vCPUs (AMD EPYC).", "r²SCAN+rVV10 single point with independent-particle optics (8 atoms, 54 k-points, 1 k-point for the optics, 23 empty bands): 14 s on 4 vCPUs (AMD EPYC).", "Together these used 4.7 vCPU-minutes."]}}